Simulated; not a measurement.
{"material": "amorphous SiO₂/largely crystalline HfO₂ with an oxide layer of 75% Nd and 25% Dy", "family": "dipole layers between amorphous silica and largely crystalline hafnia", "design": {"dopant": "Dy", "codopant": "Nd", "share": 75}, "added_cations_1e14_per_cm2": {"Dy": 1.81, "Nd": 5.44}, "method": "Learned potentials made this structure. NEP89 quenched the two films, and PET-MAD relaxed them, and then, with every mass set to 25 u, melted the middle of the stack at 5000 K, held it at 3200 K for 4.5 ps, cooled it to 1400 K in 9 ps and then to 100 K, and relaxed it. r²SCAN in our DFT code at 500 eV (PAW, Γ point, dipole correction) then relaxed it for up to 12 steps, towards 0.12 eV/Å. Atoms tagged 0 stayed where the potentials put them, and those tagged 2 moved as one body. The undoped stacks' and crystalline oxides' values were calculated beforehand in our DFT code, with the same PAW files. A threshold shift is the vacuum step of a blank, which is the same stack with a layer of HfO₂, less this stack's. The learned potential is poor for open 4f shells, so it melted Y in place of Dy, and only the DFT relaxation tells the two apart. There Dy is trivalent, with its 4f electrons held in the core, so their levels are left out of the gap. The learned potential is poor for open 4f shells, so it melted La in place of Nd, and only the DFT relaxation tells the two apart. There Nd is trivalent, with its 4f electrons held in the core, so their levels are left out of the gap.", "check_against_measurements": "This method missed its check: for six elements, differences between mean shifts were 0.32 V off, where 0.25 was allowed and predicting no change gives 0.44. That supports a large change's direction, and not its size. The other quantities are unchecked. Measured with Dy alone, in other stacks: about −0.25 V from a 1 nm cap, of which an unknown share reached the interface (Van Elshocht et al., Journal of Vacuum Science and Technology B 27, 209, 2009). No measured shift was compared for Nd.", "limits": "There is no silicon channel, gate metal or fixed charge, and the layer was put at the interface by hand. The potentials have no explicit long-range electrostatics. PET-MAD's energies favour large dipoles more than r²SCAN's do, so it probably exaggerates differences between layers. The slab's free faces can set its gap. The melt's height is fixed by an assumed volume for each oxide, which the added thickness mostly repeats.", "note": "This is one small glass. Its step scatters from glass to glass by 0.6 to 1.2 V, depending on the layer, so only the mean of many is a prediction. A state's shares are as our DFT code divides it among the atoms, and another division would give other shares.", "caution": "Some of these results are doubtful; see the notes after them.", "zero_of_the_shifts": "The blank only adds HfO₂ to HfO₂, which should shift nothing, yet its vacuum step lies 0.26 ± 0.05 V from that of the stack with no layer, for an unknown cause. So the zero of these shifts is unsure by about that much, and those from the blank were mostly more negative than the measured ones.", "threshold_shift_of_all_cells_V": {"mean": -0.584, "standard_error": 0.072, "cells": 128, "mean_from_the_stack_with_no_layer": -0.319}, "r2SCAN": {"vacuum_step_hafnia_less_silica_eV": -1.751, "slab_gap_eV": 3.934, "highest_filled_state_shares": {"O": 0.95, "Si": 0.03, "Hf": 0.0, "Nd": 0.01, "Dy": 0.0}, "lowest_empty_state_shares": {"O": 0.41, "Si": 0.0, "Hf": 0.57, "Nd": 0.01, "Dy": 0.01}, "threshold_shift_V": 0.125, "largest_force_left_eV_per_angstrom": 0.088, "dopants": {"Dy": {"effective_coordination_number": 4.93, "oxygen_bond_angstrom": 2.241, "share_of_its_oxygens_on_Si": 0.55, "share_of_its_oxygens_on_Hf": 0.55}, "Nd": {"effective_coordination_number": 5.47, "oxygen_bond_angstrom": 2.42, "share_of_its_oxygens_on_Si": 0.53, "share_of_its_oxygens_on_Hf": 0.62}}, "Si_O_Si_bridges": 38, "oxygens_on_one_Si": 20, "O_O_bonds": 0}, "structure_from_the_learned_potentials": {"cell_angstrom": [10.5, 10.5, 30.0], "elements": "O Si O O O O O O O O O O O Si Si Si O O Si Si O O O O Si Si O Si Si O Si O Si O O O O Si O Si Si O O O Si O O O O O Si O O O O O O O Si O Si O Si O O Si Si Si Si O O O O Hf O O O Hf O O O Hf O O Hf O O Hf Hf O O Hf O O O O Hf O O O O Hf Hf O Hf O Hf Hf O Hf O O O Hf O O Hf O O Hf O O O Hf Hf O Hf O O O O Hf Hf O O Hf O O O O O Hf O O Nd Dy O O O Nd O O Dy Nd O O O O O Nd O Nd Nd O", "tags": "10011000111011110011001000001110011011000111110101101001111000011100110012112122211122112221111112212122222121121222112122112111221221122111222111111111111111111111", "positions_angstrom": [[7.562, 7.868, 12.413], [8.002, 7.991, 6.371], [7.133, 3.147, 7.742], [7.883, 6.578, 9.778], [0.534, 4.381, 9.872], [8.863, 3.274, 5.834], [6.727, 7.056, 5.984], [1.797, 2.548, 8.82], [9.905, 5.647, 12.879], [1.639, 6.7, 13.567], [1.187, 6.604, 10.973], [3.029, 1.208, 6.906], [3.426, 0.992, 13.053], [6.988, 0.47, 11.117], [9.895, 8.745, 17.21], [3.008, 6.134, 14.266], [7.755, 9.486, 5.709], [6.931, 1.698, 5.485], [6.901, 3.134, 14.805], [4.52, 10.337, 12.519], [6.109, 5.636, 8.117], [7.339, 0.576, 7.845], [9.61, 2.301, 13.365], [2.779, 5.827, 8.722], [5.842, 5.8, 6.53], [6.678, 1.872, 8.612], [9.803, 2.257, 8.289], [6.895, 0.259, 6.286], [4.951, 9.162, 9.797], [2.749, 4.564, 14.69], [0.454, 6.784, 12.436], [10.271, 7.116, 8.502], [10.006, 3.238, 6.971], [4.791, 9.302, 13.686], [5.709, 3.018, 15.953], [5.298, 10.439, 6.288], [5.936, 5.396, 10.924], [0.369, 2.0, 12.389], [10.113, 4.796, 7.417], [2.876, 5.554, 7.122], [8.895, 7.682, 9.16], [7.189, 1.794, 10.172], [1.35, 0.239, 18.821], [6.414, 9.835, 10.118], [8.771, 8.704, 11.83], [1.678, 1.727, 15.276], [8.03, 8.326, 7.955], [2.96, 4.597, 10.957], [1.516, 6.285, 6.538], [5.795, 0.818, 12.172], [2.122, 0.733, 14.051], [4.183, 9.732, 8.454], [8.281, 10.349, 12.007], [0.881, 2.665, 6.322], [4.234, 6.1, 6.399], [9.218, 8.758, 10.282], [10.176, 8.28, 12.588], [4.077, 9.593, 11.128], [1.869, 5.372, 10.085], [3.01, 3.944, 6.929], [10.464, 6.344, 7.078], [6.355, 4.455, 5.714], [4.367, 0.51, 7.492], [8.591, 8.335, 16.315], [1.514, 3.036, 12.783], [6.268, 6.267, 9.615], [2.219, 2.569, 7.241], [7.271, 3.165, 6.129], [0.356, 2.799, 9.496], [5.287, 7.601, 9.644], [9.401, 7.14, 6.072], [5.075, 1.674, 8.394], [5.851, 7.533, 15.614], [9.216, 10.13, 24.087], [0.474, 4.894, 20.559], [7.675, 1.879, 17.696], [5.716, 8.667, 22.694], [9.044, 8.294, 20.338], [2.216, 0.89, 22.507], [2.217, 3.415, 22.696], [7.467, 0.924, 24.463], [2.053, 0.263, 16.902], [3.142, 9.172, 17.313], [0.469, 2.004, 20.905], [7.465, 7.548, 22.984], [3.964, 6.175, 24.455], [2.52, 9.932, 14.937], [2.246, 1.323, 20.265], [2.216, 10.132, 24.089], [3.967, 8.983, 24.515], [9.214, 0.884, 22.504], [5.768, 6.537, 20.02], [7.333, 7.406, 20.972], [9.181, 9.308, 18.593], [2.284, 5.866, 18.995], [3.61, 1.521, 17.232], [5.65, 9.878, 20.546], [3.966, 0.924, 24.459], [2.216, 8.665, 22.696], [4.216, 7.632, 20.86], [5.717, 6.141, 22.502], [4.232, 8.76, 15.553], [3.966, 2.3, 22.988], [9.216, 3.41, 22.699], [5.716, 4.884, 24.084], [7.463, 3.734, 24.514], [3.965, 7.551, 22.986], [6.763, 8.134, 17.182], [7.465, 8.982, 24.511], [0.327, 5.594, 18.473], [0.435, 8.058, 20.864], [0.467, 3.731, 24.514], [5.407, 3.393, 18.35], [5.717, 10.133, 24.087], [9.218, 8.662, 22.696], [0.463, 6.172, 24.464], [8.939, 4.637, 20.672], [4.447, 4.949, 20.347], [9.22, 6.134, 22.503], [2.478, 4.522, 20.556], [2.21, 6.139, 22.505], [3.967, 3.734, 24.514], [3.605, 10.251, 20.404], [5.744, 1.39, 17.4], [0.466, 7.545, 22.989], [4.28, 6.042, 13.268], [5.681, 3.177, 20.28], [0.041, 1.903, 10.809], [0.467, 8.981, 24.515], [7.466, 6.175, 24.455], [6.467, 6.295, 18.035], [2.216, 4.883, 24.087], [7.465, 2.297, 22.989], [7.638, 2.636, 20.894], [5.767, 1.085, 19.474], [0.466, 2.296, 22.988], [5.716, 3.417, 22.693], [8.104, 4.067, 15.476], [6.972, 4.845, 20.158], [5.766, 9.954, 16.664], [5.719, 0.891, 22.507], [9.216, 4.882, 24.088], [0.464, 0.922, 24.459], [9.277, 3.951, 18.821], [9.055, 0.297, 14.472], [7.39, 4.209, 17.588], [9.144, 6.43, 19.47], [2.244, 3.123, 19.142], [3.836, 2.531, 20.96], [3.908, 3.621, 12.571], [0.842, 0.507, 13.033], [0.8, 4.601, 16.831], [6.424, 6.088, 12.896], [2.427, 8.373, 19.516], [7.366, 1.575, 14.662], [6.304, 3.917, 13.513], [5.834, 8.55, 19.044], [7.732, 9.962, 20.637], [3.24, 7.03, 15.569], [3.164, 3.865, 17.032], [0.374, 7.527, 17.648], [8.982, 1.2, 19.575], [0.126, 4.23, 14.539], [0.065, 10.015, 16.428]]}, "structure_after_r2SCAN": {"cell_angstrom": [10.5, 10.5, 30.0], "elements": "O Si O O O O O O O O O O O Si Si Si O O Si Si O O O O Si Si O Si Si O Si O Si O O O O Si O Si Si O O O Si O O O O O Si O O O O O O O Si O Si O Si O O Si Si Si Si O O O O Hf O O O Hf O O O Hf O O Hf O O Hf Hf O O Hf O O O O Hf O O O O Hf Hf O Hf O Hf Hf O Hf O O O Hf O O Hf O O Hf O O O Hf Hf O Hf O O O O Hf Hf O O Hf O O O O O Hf O O Nd Dy O O O Nd O O Dy Nd O O O O O Nd O Nd Nd O", "tags": "10011000111011110011001000001110011011000111110101101001111000011100110012112122211122112221111112212122222121121222112122112111221221122111222111111111111111111111", "positions_angstrom": [[7.714, 7.894, 12.415], [8.002, 7.991, 6.371], [7.133, 3.147, 7.742], [7.876, 6.598, 9.797], [0.549, 4.409, 9.876], [8.863, 3.274, 5.834], [6.727, 7.056, 5.984], [1.797, 2.548, 8.82], [10.3, 5.845, 13.073], [2.032, 7.198, 13.341], [1.21, 6.697, 10.902], [3.029, 1.208, 6.906], [3.482, 1.186, 12.931], [7.032, 0.496, 11.092], [9.989, 9.161, 17.005], [3.163, 6.375, 14.161], [7.755, 9.486, 5.709], [6.931, 1.698, 5.485], [6.989, 3.282, 14.677], [4.536, 10.471, 12.454], [6.109, 5.636, 8.117], [7.339, 0.576, 7.845], [9.63, 2.418, 13.344], [2.779, 5.827, 8.722], [5.842, 5.8, 6.53], [6.678, 1.872, 8.612], [9.803, 2.257, 8.289], [6.895, 0.259, 6.286], [4.966, 9.193, 9.795], [2.726, 4.823, 14.521], [0.696, 7.007, 12.429], [10.271, 7.116, 8.502], [10.006, 3.238, 6.971], [4.784, 9.438, 13.621], [5.743, 3.34, 15.782], [5.298, 10.439, 6.288], [5.93, 5.392, 10.886], [0.379, 2.094, 12.366], [10.113, 4.796, 7.417], [2.876, 5.554, 7.122], [8.895, 7.682, 9.16], [7.229, 1.817, 10.149], [1.388, 0.583, 18.68], [6.442, 9.849, 10.118], [8.878, 8.764, 11.799], [1.822, 2.045, 15.174], [8.03, 8.326, 7.955], [2.967, 4.694, 10.983], [1.516, 6.285, 6.538], [5.864, 0.879, 12.15], [2.187, 0.994, 13.961], [4.183, 9.732, 8.454], [8.339, 10.398, 11.977], [0.881, 2.665, 6.322], [4.234, 6.1, 6.399], [9.25, 8.792, 10.238], [10.31, 8.438, 12.528], [4.082, 9.701, 11.088], [1.877, 5.42, 10.089], [3.01, 3.944, 6.929], [10.464, 6.344, 7.078], [6.355, 4.455, 5.714], [4.367, 0.51, 7.492], [8.703, 8.808, 16.049], [1.571, 3.079, 12.754], [6.258, 6.287, 9.601], [2.219, 2.569, 7.241], [7.271, 3.165, 6.129], [0.357, 2.831, 9.485], [5.292, 7.628, 9.652], [9.401, 7.14, 6.072], [5.075, 1.674, 8.394], [5.97, 7.864, 15.533], [9.314, 10.535, 23.876], [0.574, 5.306, 20.348], [7.737, 2.294, 17.643], [5.814, 9.071, 22.483], [9.132, 8.681, 20.122], [2.314, 1.294, 22.296], [2.314, 3.819, 22.484], [7.564, 1.328, 24.252], [2.17, 0.601, 16.793], [3.197, 9.473, 17.24], [0.557, 2.414, 20.692], [7.563, 7.952, 22.772], [4.062, 6.579, 24.244], [2.63, 10.233, 14.888], [2.339, 1.72, 20.05], [2.314, 10.536, 23.877], [4.065, 9.387, 24.304], [9.312, 1.288, 22.293], [5.873, 6.916, 19.824], [7.429, 7.806, 20.768], [9.234, 9.707, 18.37], [2.386, 6.314, 18.835], [3.707, 1.869, 17.15], [5.726, 10.254, 20.352], [4.064, 1.329, 24.247], [2.314, 9.069, 22.485], [4.317, 8.049, 20.661], [5.814, 6.545, 22.291], [4.29, 8.987, 15.506], [4.064, 2.704, 22.777], [9.314, 3.814, 22.488], [5.814, 5.288, 23.873], [7.561, 4.138, 24.302], [4.062, 7.955, 22.774], [6.899, 8.521, 17.04], [7.563, 9.386, 24.299], [0.447, 5.998, 18.273], [0.528, 8.466, 20.652], [0.565, 4.136, 24.302], [5.464, 3.815, 18.15], [5.815, 10.537, 23.876], [9.315, 9.066, 22.484], [0.561, 6.577, 24.252], [9.046, 5.012, 20.449], [4.546, 5.348, 20.159], [9.317, 6.538, 22.292], [2.581, 4.939, 20.364], [2.308, 6.543, 22.294], [4.064, 4.138, 24.302], [3.679, 10.642, 20.212], [5.844, 1.727, 17.205], [0.563, 7.949, 22.778], [4.5, 6.105, 13.286], [5.775, 3.546, 20.064], [0.034, 1.947, 10.8], [0.564, 9.385, 24.304], [7.563, 6.58, 24.244], [6.617, 6.675, 17.875], [2.313, 5.287, 23.876], [7.563, 2.701, 22.778], [7.742, 3.003, 20.685], [5.815, 1.464, 19.282], [0.564, 2.7, 22.776], [5.814, 3.821, 22.482], [8.169, 4.29, 15.279], [7.072, 5.222, 19.965], [5.811, 10.276, 16.544], [5.816, 1.295, 22.295], [9.314, 5.286, 23.876], [0.562, 1.326, 24.248], [9.381, 4.36, 18.607], [9.066, 0.37, 14.36], [7.475, 4.569, 17.401], [9.246, 6.828, 19.262], [2.35, 3.538, 18.951], [3.934, 2.922, 20.756], [3.948, 3.783, 12.61], [0.861, 0.624, 13.046], [0.946, 4.915, 16.702], [6.589, 6.076, 12.79], [2.508, 8.764, 19.379], [7.4, 1.708, 14.782], [6.4, 3.895, 13.304], [5.938, 8.924, 18.866], [7.825, 10.364, 20.418], [3.408, 7.176, 15.532], [3.295, 4.191, 16.881], [0.452, 7.938, 17.441], [9.076, 1.575, 19.428], [0.244, 4.247, 14.541], [0.161, 10.435, 16.236]]}, "notes_on_the_results": {"known_limit": "Where our DFT code holds a lanthanide's 4f shell in the core, it uses pslibrary's PAW files with an added f projector. That projector was set by agreement with VASP, so a repeat in VASP isn't wholly independent. "}, "run_times": ["melt and quench of 2 cells with the learned potential PET-MAD, 64 runs (164 atoms): 2,217 to 6,336 s each on 4 vCPUs (AMD EPYC, Intel Xeon).", "r²SCAN relaxation in our DFT code, 128 runs (164 atoms): 153 to 1,060 s each on 16 vCPUs (AMD EPYC, Intel Xeon).", "HSE06 single point in our DFT code, 4 runs (164 atoms): 430 to 1,171 s each on 16 vCPUs (AMD EPYC, Intel Xeon)."]}